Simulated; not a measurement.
{"formula": "HfCuSi", "space_group": "P4/nmm", "property": "relaxed structure and formation energy", "method": {"name": "r²SCAN", "program": "dft", "known_error": "On alloys and other crystals with few anions or none in our tests, it missed measured formation enthalpies by 0.05 eV per atom and volumes by 1.5% on average. Its competing phases and elements may have used any of our builds. Put on one zero, their energies agreed within 0.13 meV per atom in nine of ten, but about one magnetic run in fifty ended in another state."}, "notes": ["A learned potential took the relaxation's first steps, and DFT finished it. No distortion of lower symmetry was looked for, except any that an order of spins or orbitals brings, so the crystal may be unstable against one.", "The values with spin–orbit coupling rest on a further run, with no atom moved. All the others leave it out.", "The hull is built from a list of measured and predicted phases of these elements, in the same method. Most of those were relaxed by a learned potential and then loosely by DFT, which in a few left the potential's cell as it was.", "In our tests the cohesive energies of 22 transition metals missed by 0.4 eV per atom on average, and a compound carries its elements' errors in proportion.", "The states at the Fermi level are averaged over about 0.1 eV.", "The formation energy is relative to hcp Hf, fcc Cu and diamond Si."], "structure": {"origin_choice": 2, "cell": {"a": 3.708, "c": 6.596}, "sites": [["Hf", "2c", 0.25, 0.25, 0.3508], ["Cu", "2a", 0.75, 0.25, 0], ["Si", "2c", 0.25, 0.25, 0.7651]], "relaxed_in": "r²SCAN", "before_relaxation": {"source": "a calculated one from the Alexandria database", "space_group": "P4/nmm", "origin_choice": 2, "cell": {"a": 3.726, "c": 6.659}, "sites": [["Hf", "2c", 0.25, 0.25, 0.3516], ["Cu", "2a", 0.75, 0.25, 0], ["Si", "2c", 0.25, 0.25, 0.7626]]}}, "values": {"formation_energy_eV_per_atom": -0.644, "energy_above_hull_meV_per_atom": 0, "cohesive_energy_eV_per_atom": 5.62, "band_gap_eV": 0.0, "states_at_fermi_level_per_eV_per_atom": 0.31, "unenhanced_sommerfeld_coefficient_mJ_per_K2_per_mol_of_atoms": 0.73, "density_g_per_cm3": 9.89, "volume_Å3_per_atom": 15.12, "magnetic_order": "none", "formation_energy_with_spin_orbit_eV_per_atom": -0.643, "band_gap_with_spin_orbit_eV": 0.0, "states_at_fermi_level_with_spin_orbit_per_eV_per_atom": 0.31, "dimensions_of_bonding": 3, "is_polar": false, "nearest_neighbours_Å": {"Cu–Si": 2.42, "Hf–Si": 2.73}, "neighbours": {"Hf": "5 Si at 2.73 Å, 4 Cu at 2.97 Å and 8 Hf (4 at 3.28 and 4 at 3.71 Å)", "Cu": "4 Si at 2.42 Å, 4 Cu at 2.62 Å and 4 Hf at 2.97 Å [cuboctahedron]", "Si": "4 Cu at 2.42 Å and 5 Hf at 2.73 Å"}, "shortest_distances_of_other_pairs_Å": {"Si–Si": 3.71}, "lowest_mixture_of_other_formulas": [{"formula": "Hf2CuSi2", "space_group": "C2/m", "share_of_atoms": 0.833, "formation_energy_eV_per_atom": -0.723, "structure_is_from": "Alexandria"}, {"formula": "Cu", "share_of_atoms": 0.167}], "energy_above_that_mixture_meV_per_atom": -41}, "notes_on_the_results": {"notes": ["Another structure of this formula, one from the Materials Project in space group Pnma, lies 4 meV per atom above the crystal, which counts as a tie, and has nearly the same volume.", "No lower state came from starting with parallel spins."]}, "run_times": {"relaxation_and_ground_state": ["The learned potential PET-MAD, first guess at the structure, which DFT may not use (6 atoms): 16 s on 4 vCPUs (AMD EPYC).", "r²SCAN single point, 5 runs (6 atoms): from 6 s (384 k-points, light settings) to 11 s (968 k-points) on 4 vCPUs (AMD EPYC), summing to 43 s.", "r²SCAN relaxation (6 atoms, 392 k-points, 6 steps): 12 s on 4 vCPUs (AMD EPYC).", "r²SCAN relaxation (6 atoms, 968 k-points, 4 steps): 8 s on 16 vCPUs (AMD EPYC).", "r²SCAN single point with band energies (6 atoms, 486 k-points, bands at 234 k-points): 15 s on 4 vCPUs (AMD EPYC).", "r²SCAN single point with density of states (6 atoms, 216 k-points, 1,728-point k-mesh for the density of states): 11 s on 4 vCPUs (AMD EPYC).", "r²SCAN+SOC single point with density of states (6 atoms, 216 k-points, 1,728-point k-mesh for the density of states): 16 s on 16 vCPUs (AMD EPYC).", "Together these used 13 vCPU-minutes."]}}